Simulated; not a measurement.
{"formula": "CaV2O4", "space_group": "C222_1", "property": "piezoelectric response", "method": {"name": "r²SCAN+U (U = 1 eV on V), from the Berry phases and stresses of strained cells, the Born charges and the vibrations at Γ, at 0 K, with those charges from Berry phases, and with the electronic permittivity in HSE06, in its magnetic order and averaged over that order's domains", "program": "dft", "known_error": "In our tests of r²SCAN on three crystals like wurtzite, d₃₃ was 2 to 20% from the measured one, and a soft crystal's coefficients, or those whose electrons' and atoms' parts largely cancel, can be much further off; none of those tests was on a magnet."}, "notes": ["Perturbation theory here doesn't take r²SCAN with spin, so the electronic permittivity, on which k² and g rest in part, is HSE06's. In our tests HSE06's electronic permittivity was 5% below the measured one in MnO, and 7 to 25% below PBEsol+U's in four oxides.", "The coefficients are the independent ones of one structural domain, in Voigt's notation, with x along a and y in the plane of a and b. e is for a held strain, and d for a free crystal. Both change sign in the inverted crystal.", "The remaining notes are on the crystal's structure and ground state.", "In our tests on oxides, the gap in r²SCAN with a U missed measured ones by 0.5 eV on average, and was about as often too wide as too narrow.", "r²SCAN+U can choose the wrong magnetic order, or give one to a crystal that really has none.", "With a U, an order of the d orbitals can distort a crystal far more than it really does."], "caution": "The crystal's structure or ground state is in some doubt; see the notes after the results.", "values": {"largest_longitudinal_e_C_per_m2": 0.05, "largest_longitudinal_d_pC_per_N": 0.2, "largest_shear_d_pC_per_N": 0.9, "size_of_hydrostatic_d_pC_per_N": 0.0, "largest_longitudinal_g_mV_m_per_N": 1.3, "largest_thickness_coupling_k2_percent": 0.0, "largest_shear_thickness_coupling_k2_percent": 0.0, "largest_clamped_film_e31f_C_per_m2": 0.13, "largest_harvesting_figure_GPa": 0.11, "e_C_per_m2": {"e14": 0.01, "e25": -0.01, "e36": 0.13}, "d_pC_per_N": {"d14": 0.1, "d25": -0.1, "d36": 0.9}, "elastic_constants_GPa": {"C11": 327, "C12": 123, "C13": 98.4, "C22": 281, "C23": 132, "C33": 336, "C44": 110, "C55": 91.3, "C66": 139}}, "structure": {"cell": {"a": 3.031, "b": 9.789, "c": 9.98}, "sites": [["Ca", "4b", 0, 0.1142, 0.25], ["V", "8c", 0.0014, 0.3678, 0.0687], ["O", "4a", 0.9737, 0, 0], ["O", "4b", 0, 0.4363, 0.25], ["O", "8c", 0.0108, 0.2686, 0.8929]], "relaxed_in": "r²SCAN+U (U = 1 eV on V)", "starting_structure": "a calculated one from the Open Quantum Materials Database"}, "ground_state": {"method": "r²SCAN+U", "program": "dft", "energy_above_hull_meV_per_atom": 9, "magnetic_order": "antiferromagnetic"}, "notes_on_the_results": {"notes": ["The longitudinal e is largest in size along (x, y, z) = (0.58, 0.58, 0.58), at +0.05 C/m². Of that, +0.11 comes from the electrons with the atoms held, and −0.06 from the atoms' shifts, to which the vibration at 473 cm⁻¹ (91% O, by kinetic energy) gives −0.10.", "A plate's most nearly longitudinal thickness vibration has a coupling k² of under 0.1%, however the plate is cut. A shear thickness vibration's k² is under 0.1% in any cut.", "In a film that its substrate holds in the plane, the transverse coefficient e₃₁,f, which is the charge on its faces for a stretch in the plane, is up to 0.13 C/m² in size, with the film's normal along c. With that normal, e₃₁,f is −0.13 C/m² for a stretch along (x, y, z) = (0.71, −0.71, 0.00), against +0.13 for one across that. Of the −0.13, −0.17 comes from the electrons with the atoms held, and +0.04 from the atoms' shifts. The harvesting figure e₃₁,f²/ε is up to 0.11 GPa, with the normal along c, where the film's relative permittivity is 17.2.", "In size, the largest longitudinal d is 0.2 pC/N, along (x, y, z) = (0.58, 0.58, 0.58). The largest voltage coefficient g of a plate with electrodes on its faces, which is d over the free crystal's permittivity, both along its normal, is 1.3 mV m/N, along (x, y, z) = (0.59, 0.59, 0.55). The largest shear coefficient of any cut is 0.9 pC/N in size, with the field along c, and the shear in the plane normal to the field. The crystal isn't polar, so an equal pressure on all sides gives no polarisation.", "For comparison, the crystal was relaxed again and calculated wholly in PBEsol, with a U of 2.4 eV on V. Its volume there is 1.3% smaller. Its gap on the k-mesh is then 1.36 eV. That gives a largest longitudinal e of 0.09 C/m² and d of 0.4 pC/N. That relaxation, and any run in PBEsol with phonons or Berry phases, count in this record's times, but not in its values.", "The remaining notes are on the crystal's structure and ground state.", "The crystal's relaxation began in space group Cmcm with 14 atoms in the primitive cell, and didn't keep that symmetry.", "The crystal lies 9 meV per atom above another structure of this formula, one from the Materials Project in space group P2_1/c."]}, "run_times": {"this_property": ["r²SCAN+U finite-difference Γ-point phonons with their ground state (28 atoms, 90 k-points, spin-polarised): 47 min on 16 vCPUs (AMD EPYC).", "r²SCAN+U single point with Berry-phase polarisation, 52 runs (28 atoms, spin-polarised): from 71 s to 5.5 min (both of those: 192 k-points) on 16 vCPUs, summing to 1.8 h.", "HSE06 single point (28 atoms, 40 k-points, spin-polarised): 18 min on 16 vCPUs (AMD EPYC).", "HSE06 DFPT permittivity and Born charges with their ground state (28 atoms, 40 k-points, further k-points of its own for the field's response, spin-polarised): 12 min on 32 vCPUs (AMD EPYC).", "PBEsol+U single point, 2 runs (28 atoms, 40 k-points, spin-polarised): 20 to 52 s each on 4 vCPUs (AMD EPYC).", "PBEsol+U search for the lowest filling of the orbitals (28 atoms, 12 k-points, spin-polarised, light settings): 2.0 min on 4 vCPUs (AMD EPYC).", "PBEsol+U relaxation, 2 runs (28 atoms, spin-polarised): 29 s (40 k-points, 8 steps) and 30 s (120 k-points, 2 steps) on 16 vCPUs.", "PBEsol+U single point with band energies, 2 runs (28 atoms, 120 k-points, spin-polarised): 38 s (bands at 48 k-points) and 62 s (bands at 94 k-points) on 16 vCPUs.", "PBEsol+U DFPT Γ-point phonons, permittivity and Born charges with their ground state (28 atoms, 90 k-points, further k-points of its own for the field's response, spin-polarised): 9.1 min on 16 vCPUs (AMD EPYC).", "PBEsol+U single point with Berry-phase polarisation, 9 runs (28 atoms, 168 k-points, spin-polarised): 33 s to 1.8 min each on 16 vCPUs, summing to 8.4 min.", "Together these used 57 vCPU-hours."]}}